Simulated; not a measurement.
{"formula": "BiPtScO6", "space_group": "P4_2nm", "property": "lattice thermal conductivity", "of": {"temperature_K": 300}, "method": {"name": "the phonons' Boltzmann equation with three-phonon, four-phonon and isotope scattering, and wave-like tunnelling between branches, on forces from r²SCAN", "program": "The DFT code, phono3py 4.13 and FourPhonon 1.3, with our own scripts for the force constants", "known_error": "In our test of r²SCAN near 300 K on 44 crystals that are bonded in three dimensions, it lay typically 13% above single crystals' measured values and 50% above polycrystals', and one in ten was off by a factor of 2."}, "notes": ["The conductivity is a mean over directions, for the perfect lattice as it is at 0 K, whether or not that survives to this temperature.", "The force constants were fitted to the forces in 78 randomly displaced supercells, with Born charges found by perturbation theory with r²SCAN.", "The strongest bonds set the cubic forces' share, which says little of a loosely held atom.", "The carriers' medians are weighted by the heat that each mode carries, and that of the free path needn't be the product of the other two. These medians follow whichever modes still carry the heat, so more scattering can raise them.", "Branches are counted from the lowest at each wavevector.", "The phonons' mesh has 405 wavevectors, and a listed mode's share of the heat is that of all its equivalent wavevectors together. The modes nearest Γ also stand for the longer waves that the mesh misses, so their shares, and those of the lowest frequencies, depend on the mesh.", "Tunnelling between branches is in the conductivity, and is left out of the shares of the heat and of the medians.", "The crystal is taken as perfectly ordered, and any mixing of its elements on one kind of site, as in a solid solution, would usually lower the conductivity, and greatly if their masses differ widely.", "An element's sites are numbered in the order in which the structure lists them.", "Wavevectors q are in the reciprocal axes of the conventional cell.", "The vibrations are calculated without spin–orbit coupling, which can shift them with such heavy atoms."], "caution": "The crystal's structure or ground state is in some doubt; see the notes after the results.", "values": {"conductivity_W_per_m_K": 13, "conductivity_by_axis_W_per_m_K": {"a": 13, "b": 13, "c": 14}, "isotopically_pure_conductivity_W_per_m_K": 13, "conductivity_in_100_nm_grains_W_per_m_K": 7.1, "conductivity_by_axis_within_one_100_nm_grain_W_per_m_K": {"a": 7.4, "b": 7.4, "c": 6.6}, "frequency_below_which_heat_is_carried_in_100_nm_grains_cm-1": {"50%": 79, "90%": 179}, "percent_of_heat_by_the_lowest_three_branches_in_100_nm_grains": 61, "lattice_thermal_diffusivity_mm2_per_s": 5.2, "isochoric_heat_capacity_MJ_per_m3_K": 2.57, "heat_carriers": {"median_free_path_nm": 78, "median_speed_km_per_s": 3.0, "median_lifetime_ps": 24, "percent_of_heat_capacity_that_carries_half_the_heat": 0.98}, "frequency_below_which_heat_is_carried_cm-1": {"50%": 62, "90%": 127}, "percent_of_heat_by_frequency_cm-1": {"0 to 40": 21, "40 to 60": 23, "60 to 80": 25, "80 to 100": 13, "100 to 120": 7, "120 to 140": 4, "140 to 160": 1, "160 to 180": 1, "180 to 200": 1, "over 200": 4}, "percent_of_heat_by_branch": {"1": 32, "2": 21, "3": 22, "4": 5, "5": 4, "6": 5, "7 to 54": 11}, "modes_that_carry_the_most_heat": [{"branch": 3, "at": "q = (1/9, 0, 1/5)", "equivalent_wavevectors": 8, "frequency_cm-1": 62, "speed_km_per_s": 5.9, "lifetime_ps": 35, "percent_of_heat": 5.5}, {"branch": 3, "at": "q = (0, 0, 1/5)", "equivalent_wavevectors": 2, "frequency_cm-1": 47, "speed_km_per_s": 6.7, "lifetime_ps": 91, "percent_of_heat": 4.8}, {"branch": 1, "at": "q = (1/9, 0, 0)", "equivalent_wavevectors": 4, "frequency_cm-1": 25, "speed_km_per_s": 3.2, "lifetime_ps": 160, "percent_of_heat": 4.5}, {"branch": 1, "at": "q = (1/9, 0, 1/5)", "equivalent_wavevectors": 8, "frequency_cm-1": 30, "speed_km_per_s": 2.9, "lifetime_ps": 62, "percent_of_heat": 2.4}, {"branch": 2, "at": "q = (1/9, 1/9, 0)", "equivalent_wavevectors": 4, "frequency_cm-1": 35, "speed_km_per_s": 3.1, "lifetime_ps": 110, "percent_of_heat": 2.4}, {"branch": 3, "at": "q = (1/9, 0, 0)", "equivalent_wavevectors": 4, "frequency_cm-1": 39, "speed_km_per_s": 4.9, "lifetime_ps": 34, "percent_of_heat": 2.3}, {"branch": 1, "at": "q = (0, 0, 1/5)", "equivalent_wavevectors": 2, "frequency_cm-1": 22, "speed_km_per_s": 3.1, "lifetime_ps": 200, "percent_of_heat": 2.3}, {"branch": 2, "at": "q = (0, 0, 1/5)", "equivalent_wavevectors": 2, "frequency_cm-1": 22, "speed_km_per_s": 3.1, "lifetime_ps": 200, "percent_of_heat": 2.3}], "heat_capacity_weighted_anharmonic_linewidth_percent_of_frequency": 1.2, "cubic_forces_at_classical_thermal_displacements_percent_of_harmonic": 14, "four_phonon_percent_of_heat_carrying_phonons_scattering": 7, "tunnelling_percent_of_conductivity": 2}, "structure": {"cell": {"a": 4.766, "c": 9.703}, "sites": [["Bi", "2a", 0, 0, 0], ["Pt", "2a", 0, 0, 0.3345], ["Sc", "2a", 0, 0, 0.6681], ["O", "4c", 0.1857, 0.1857, 0.4975], ["O", "4c", 0.1891, 0.1891, 0.1771], ["O", "4c", 0.2025, 0.2025, 0.8318]], "relaxed_in": "r²SCAN", "starting_structure": "a calculated one from the Alexandria database"}, "ground_state": {"method": "r²SCAN", "program": "dft", "energy_above_hull_meV_per_atom": 65, "magnetic_order": "none"}, "notes_on_the_results": {"notes": ["The conductivity would be 9% higher without four-phonon scattering, and unchanged in the relaxation-time approximation.", "Our own correction for the longest sound waves, which phono3py's mesh samples poorly, gives 14% of the conductivity.", "The grains' walls are taken to scatter every phonon. The conductivity in grains includes 0.29 W/(m K) of tunnelling, which was calculated again with the walls' scattering added to the modes' widths. The values by axis within one grain include tunnelling.", "By the fitted force constants, the lowest optical mode at Γ is 66 cm⁻¹, moving the atoms mostly perpendicular to c, with 100% of its kinetic energy on O (35% on O1 and 33% on O3); and the lowest mode of the waves that double the cell, at Z, is 52 cm⁻¹, moving the atoms mostly perpendicular to c, with 46% of its kinetic energy on Bi, 30% on Pt, 14% on O and 10% on Sc. A mode can be low because its atoms are heavy, so these shares needn't show which atom is held most loosely.", "A separate calculation of its harmonic spectrum, by frozen waves, found no imaginary mode at its own wavevectors.", "The remaining notes are on the crystal's structure and ground state.", "In r²SCAN, a gap as narrow as this crystal's is often half the real one, or less."]}, "run_times": {"this_property": ["Drawing of randomly displaced supercells: 2 s on 4 vCPUs (AMD EPYC).", "r²SCAN single point, 82 runs: from 14 s (54 atoms, 36 k-points) to 3.3 min (90 atoms, 4×4×4 k-mesh) on 16 vCPUs, summing to 75 min.", "r²SCAN DFPT permittivity and Born charges with their ground state (18 atoms, 192 k-points, further k-points of its own for the field's response): 84 s on 16 vCPUs (Intel Xeon).", "phono3py and FourPhonon, phonon Boltzmann transport with three-phonon scattering and randomly sampled four-phonon processes, after a fit of force constants to given forces (18 atoms, 405 three-phonon q-points): 2.8 min on 16 vCPUs (AMD EPYC).", "Together these used 21 vCPU-hours."]}}